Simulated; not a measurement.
{"material": "amorphous Si₇₅B₂₅ oxynitride with 47% N", "nominal_atomic_percent": {"B": 9.93, "N": 28.34, "O": 31.95, "Si": 29.78}, "how_its_cells_were_made": "The learned potential PET-MAD-S 1.6 cooled 6 melts of about 98 atoms (starting temperature 4100 to 4500 K) at 110 to 120 K/ps, with its pressure corrected to DFT's, to 45% of their starting temperature, and then to 300 K in a few ps. VASP, in r²SCAN+rVV10 without spin, then relaxed each glass's atoms and volume at 0 K. Springs kept the hot anions from pairing. So fast a quench leaves more disorder than a real glass has, and the composition may really crystallise or unmix.", "caution": "Some of these results are doubtful; see the notes after them.", "cell": "Number 6 of 6. One cell's values scatter about the glass's.", "atoms_in_the_cell": {"B": 10, "N": 28, "O": 31, "Si": 29}, "structure": {"method": "A learned potential's quench, last relaxed in r²SCAN+rVV10 by our DFT code.", "cubic_cell_side_angstrom": 10.644, "positions_angstrom": {"B": [[5.96, 10.53, 8.45], [10.33, 5.93, 1.74], [6.04, 3.01, 5.56], [1.89, 7.97, 5.46], [3.41, 6.55, 4.21], [1.94, 10.61, 9.08], [0.48, 8.2, 1.76], [10.51, 7.77, 8.9], [8.03, 6.39, 9.4], [4.37, 7.2, 9.89]], "N": [[1.82, 2.7, 0.17], [7.09, 0.83, 0.5], [5.05, 10.03, 7.41], [6.04, 1.74, 6.3], [6.88, 7.16, 2.22], [6.56, 5.57, 4.3], [0.58, 8.39, 5.66], [8.76, 6.43, 5.78], [9.22, 5.13, 2.22], [5.5, 2.19, 1.65], [3.26, 8.47, 6.13], [10.05, 7.34, 1.89], [8.06, 2.95, 2.39], [1.59, 8.76, 1.47], [4.91, 4.99, 2.11], [6.78, 4.6, 0.53], [8.51, 5.2, 8.64], [9.43, 3.96, 4.77], [4.44, 7.48, 3.77], [7.74, 2.47, 8.75], [2.64, 9.4, 8.95], [7.04, 3.88, 6.19], [1.46, 1.01, 8.28], [0.81, 5.36, 1.03], [9.5, 3.64, 0.07], [3.12, 7.25, 10.63], [0.18, 2.95, 2.4], [7.39, 10.36, 8.62]], "O": [[2.16, 6.97, 4.52], [3.8, 0.62, 0.59], [10.34, 6.87, 7.93], [3.33, 1.34, 6.25], [3.73, 5.23, 4.45], [10.3, 2.93, 8.39], [6.28, 8.35, 4.99], [9.79, 8.89, 9.07], [5.48, 6.75, 10.52], [0.03, 1.44, 4.51], [8.27, 6.78, 0.05], [8.32, 9.23, 1.5], [9.98, 0.23, 2.43], [9.8, 0.24, 7.57], [7.44, 0.43, 3.17], [4.67, 10.36, 4.78], [0.87, 7.49, 9.85], [1.83, 0.93, 2.33], [4.34, 3.58, 10.36], [5.31, 0.79, 9.32], [8.88, 2.01, 6.31], [7.74, 7.32, 8.42], [8.95, 8.92, 4.04], [5.32, 3.2, 4.41], [3.02, 3.06, 8.15], [8.68, 8.83, 6.57], [1.01, 2.8, 6.3], [1.5, 10.64, 10.46], [2.22, 5.03, 9.49], [4.51, 7.65, 8.61], [9.58, 0.93, 9.95]], "Si": [[2.14, 8.69, 10.51], [7.95, 0.99, 9.7], [7.95, 5.0, 5.22], [3.79, 8.85, 7.73], [8.81, 6.45, 7.45], [5.13, 4.7, 3.82], [5.32, 3.73, 1.02], [8.82, 9.64, 7.93], [0.46, 3.61, 0.84], [2.86, 3.55, 9.67], [7.11, 1.61, 2.07], [8.99, 3.64, 9.1], [2.2, 2.07, 7.14], [10.44, 1.3, 8.58], [4.78, 0.58, 6.17], [8.27, 4.14, 1.15], [2.27, 1.12, 0.8], [7.48, 2.42, 7.04], [6.03, 6.03, 1.23], [5.36, 1.08, 0.29], [8.67, 10.03, 2.89], [10.19, 2.6, 5.56], [9.45, 3.69, 3.13], [8.36, 7.63, 1.46], [1.81, 6.18, 10.52], [4.61, 8.73, 4.98], [6.18, 7.19, 3.84], [9.62, 8.18, 5.39], [0.38, 1.35, 2.94]]}}, "density": {"method": "The volume that VASP's r²SCAN+rVV10 gave after the learned potential's quench.", "known_error": "It was 4% from the measured density (root mean square) in 45 oxide glasses and dense films.", "g_per_cm3": 2.49}, "thermal_conductivity": {"method": "Calculated by the harmonic theory of Allen and Feldman, in r²SCAN+rVV10 without spin, by our plane-wave PAW DFT code. That relaxed the cell's atoms again at its volume, to 0.003 eV/Å, and found its force constants by perturbation theory, at 500 eV and Γ. They were interpolated to 4×4×4 wavevectors, with the long-ranged forces of the Born charges. A mode's diffusivity sums its couplings to the others by the heat flux, and we gave that sum's delta function a Gaussian's standard deviation of 1.9 meV, which is four spacings of the lower half of the modes. The modes have Bose–Einstein statistics, and the structure is frozen at every temperature. Anharmonicity, the long free paths of sound waves, any electrons' heat and a film's interfaces are left out.", "known_error": "It usually reads low, and it failed its check on films. For about 55 bulk oxide glasses at room temperature, it gave a median 0.8 of the measured value, and 0.65 to 1.1 for eight in ten. About a quarter of those were measured as diffusivities, which we multiplied by our own heat capacities. For 19 oxide and nitride films the median was 0.8 too, but that range was 0.5 to 1.6, and it predicted the changes between one laboratory's films no better than assuming none. In–Zn and In–Ga–Zn oxides read 0.45 to 0.75, and no oxide of Hf or Zr could be checked. Other temperatures are nearly unchecked, and the cold values can be much lower still, as Si₃N₄'s was at 100 K.", "at_300_k_w_per_m_k": 0.931, "along_x_y_and_z_at_300_k_w_per_m_k": [0.95, 0.986, 0.857], "by_temperature_w_per_m_k": {"100 K": 0.374, "150 K": 0.574, "200 K": 0.727, "250 K": 0.842, "300 K": 0.931, "400 K": 1.06, "500 K": 1.13, "600 K": 1.19}}, "dielectric_response": {"method": "Perturbation theory in r²SCAN+rVV10 by our DFT code, on a shifted 2×2×2 mesh, with the ions' part from the harmonic modes at Γ. One soft mode can dominate that part in a cell.", "known_error": "These weren't themselves checked against measurements. In 356 oxide cells both constants were a median 2% above those of a method in VASP, whose static constant erred by about 25% against measured oxides. That one was 1.6 to 1.8 times too high for five of nine films with much La or Zr, and only 0.4 to 0.6 of the four highest measured constants, those of Nb₂O₅, SrTa₂O₆, LaLuO₃ and a bismuth borate.", "electronic_dielectric_constant": 2.93, "static_dielectric_constant": 5.67, "mean_born_charges_e": {"B": 2.04, "N": -2.08, "O": -1.77, "Si": 3.19}}, "notes_on_the_results": {"caution": ["In this cell, as last relaxed in r²SCAN+rVV10 by our DFT code, boron has only two neighbours within 2 Å at 1 of 10 sites. The learned potential's fast quench often leaves such atoms, which a real glass needn't have. In r²SCAN+rVV10, cells with them typically have a harmonic mode at 1,800 to 2,100 cm⁻¹, which cells without them lack."]}, "run_times": ["r²SCAN+rVV10 relaxation, perturbation theory with a field and Allen–Feldman sums in our DFT code (98 atoms): 349 s on 16 vCPUs (AMD EPYC)."]}